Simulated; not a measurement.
{"formula": "Nb2Rh2SnGe", "space_group": "Pm", "property": "Mössbauer parameters", "of": {"nucleus": "119Sn"}, "method": {"name": "r²SCAN", "program": "dft", "known_error": "In our tests its isomer shifts missed 27 measured ones by 0.12 mm/s on average, and its splittings were typically a quarter off, and too large for tin(II)."}, "notes": ["The parameters are for atoms at rest. Velocities are for the γ ray of 23.87 keV. The splitting has the sign of eQVzz, for the excited level's tabulated quadrupole moment Q of −132 mb (Stone, IAEA, INDC(NDS)-0833, 2021). A site's number counts its element's sites in the structure's order.", "The isomer shift is against CaSnO₃ or SnO₂, from the density at the nucleus by a straight line that is fitted to the measured shifts of 27 sites. How well it ranks similar crystals hasn't been tested.", "Spin–orbit coupling is left out, which can move the gradients at and beside Sn. In our tests it moved some heavy elements' by next to nothing, and Bi's in Bi₂Se₃ by over half.", "Where the asymmetry is near 1, the signs and Vzz's axis say little.", "The remaining notes are on the crystal's structure and ground state.", "In an intermetallic compound, boride, carbide or silicide of a transition metal, the gap in r²SCAN can be too wide as well as too narrow."], "structure": {"cell": {"a": 10.487, "b": 4.278, "c": 10.502, "beta": 109.49}, "sites": [["Nb", "1a", 0, 0, 0], ["Nb", "1a", 0.2432, 0, 0.7519], ["Nb", "1a", 0.4943, 0, 0.4885], ["Nb", "1a", 0.7486, 0, 0.2468], ["Nb", "1b", 0.1209, 0.5, 0.3646], ["Nb", "1b", 0.3688, 0.5, 0.1229], ["Nb", "1b", 0.6264, 0.5, 0.8764], ["Nb", "1b", 0.8697, 0.5, 0.6215], ["Rh", "1a", 0.2423, 0, 0.999], ["Rh", "1a", 0.4972, 0, 0.7476], ["Rh", "1a", 0.74, 0, 0.4902], ["Rh", "1a", 0.9987, 0, 0.2421], ["Rh", "1b", 0.1196, 0.5, 0.6289], ["Rh", "1b", 0.3695, 0.5, 0.3636], ["Rh", "1b", 0.6285, 0.5, 0.1282], ["Rh", "1b", 0.878, 0.5, 0.8782], ["Sn", "1a", 0.4966, 0, 0.9989], ["Sn", "1a", 0.7474, 0, 0.7463], ["Sn", "1a", 0.9969, 0, 0.4955], ["Sn", "1b", 0.3699, 0.5, 0.6198], ["Ge", "1a", 0.2464, 0, 0.2459], ["Ge", "1b", 0.1213, 0.5, 0.8742], ["Ge", "1b", 0.6211, 0.5, 0.37], ["Ge", "1b", 0.8731, 0.5, 0.1223]], "relaxed_in": "r²SCAN", "starting_structure": "a calculated one from the Open Quantum Materials Database"}, "values": {"sites": {"Sn1": {"isomer_shift_mm_per_s": 1.49, "quadrupole_splitting_mm_per_s": 0.05, "Vzz_1e21_V_per_m2": -0.57, "asymmetry": 0.94, "Vzz_axis": "at 23° to its shortest bond (to Rh)"}, "Sn2": {"isomer_shift_mm_per_s": 1.48, "quadrupole_splitting_mm_per_s": -0.17, "Vzz_1e21_V_per_m2": 1.79, "asymmetry": 0.87, "Vzz_axis": "at 70° to its shortest bond (to Rh)"}, "Sn3": {"isomer_shift_mm_per_s": 1.49, "quadrupole_splitting_mm_per_s": -0.13, "Vzz_1e21_V_per_m2": 1.53, "asymmetry": 0.32, "Vzz_axis": "at 83° to its shortest bond (to Rh)"}, "Sn4": {"isomer_shift_mm_per_s": 1.48, "quadrupole_splitting_mm_per_s": -0.13, "Vzz_1e21_V_per_m2": 1.45, "asymmetry": 0.82, "Vzz_axis": "towards a neighbouring Rh"}}, "mean_isomer_shift_mm_per_s": 1.48}, "ground_state": {"method": "r²SCAN", "program": "dft", "energy_above_hull_meV_per_atom": 20, "magnetic_order": "none"}, "notes_on_the_results": {"notes": ["By Löwdin's projections, Sn2's valence shell holds 1.30 s and 3.00 p electrons, of which the p orbital along the axis of Vzz holds 1.00 electrons, and the two across it 1.00 each on average; Sn3's valence shell holds 1.30 s and 3.01 p electrons, of which the p orbital along the axis of Vzz holds 1.00 electrons, and the two across it 1.01 each on average; Sn4's valence shell holds 1.31 s and 3.00 p electrons, of which the p orbital along the axis of Vzz holds 1.00 electrons, and the two across it 1.00 each on average. These counts move charge from anions to cations, so they compare only between sites with like neighbours, and to about 0.03 electron. In our tests an imbalance of under 0.2 electron followed the gradient poorly. In a few test crystals an s electron was worth about +3.6 mm/s of shift, and a p electron −0.4."]}, "run_times": {"this_property": ["r²SCAN single point with electric field gradients (24 atoms, 84 k-points): 47 s on 16 vCPUs (Intel Xeon).", "r²SCAN single point (24 atoms, 84 k-points): 24 s on 16 vCPUs (AMD EPYC).", "Together these used 19 vCPU-minutes."]}}